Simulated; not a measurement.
{"formula": "NdIrSi", "space_group": "P2_13", "property": "Bader charges", "method": {"name": "r²SCAN, with Bader's analysis of the density", "program": "our DFT code", "known_error": "In our tests on ten compounds of lanthanides with 4f in the core, our DFT code's charge on the lanthanide was 0.03 to 0.08 e higher than VASP's, and no other element's differed by more."}, "notes": ["A Bader charge is not an oxidation state: in a salt it's usually smaller, and in an alloy it also counts how the atoms share the space.", "Our own script averages the atoms' charges, and gives any maximum of the density on a bond between two like atoms of a non-metal or metalloid to those atoms.", "Electrons between the atoms, as in an electride, count as an atom's unless the density has a maximum there.", "The values leave out spin–orbit coupling.", "The remaining notes are on the crystal's structure and ground state.", "Nd is calculated as trivalent, with its 4f electrons held in the core, so their moment and levels are left out. Its PAW file is pslibrary's, regenerated with an added f projector that was set by agreement with VASP.", "The ground state's values with spin–orbit coupling are our DFT code's without it, plus the changes that VASP finds in r²SCAN, since our DFT code can't add it with our PAW files that hold 4f electrons in the core."], "caution": "The crystal's structure or ground state is in some doubt; see the notes after the results.", "structure": {"cell": {"a": 6.332}, "sites": [["Nd", "4a", 0.1235, 0.1235, 0.1235], ["Ir", "4a", 0.4312, 0.4312, 0.4312], ["Si", "4a", 0.8374, 0.8374, 0.8374]], "relaxed_in": "r²SCAN", "starting_structure": "a calculated one from the Materials Project"}, "values": {"mean_charges_e": {"Nd": 1.62, "Ir": -2.48, "Si": 0.86}, "mean_basin_volumes_Å3": {"Nd": 20.1, "Ir": 29.6, "Si": 13.8}}, "ground_state": {"method": "r²SCAN", "program": "our DFT code", "energy_above_hull_meV_per_atom": 0, "magnetic_order_without_4f_moments": "none"}, "notes_on_the_results": {"notes": ["The remaining notes are on the crystal's structure and ground state.", "Learned potentials relaxed some other structures of this formula and put them higher, and DFT didn't calculate them, so one may still be lower."]}, "run_times": {"this_property": ["Our DFT code, r²SCAN single point with Bader charges (12 atoms, 432 k-points): 54 s on 4 vCPUs (AMD EPYC)."]}}